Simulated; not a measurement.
{"formula": "K(HF)2(AsF6)", "space_group": "C2/m", "property": "orbital make-up of the electronic states", "method": {"name": "r²SCAN, with Löwdin's projections of the states", "program": "our DFT code", "known_error": "In our tests on 61 crystals, our DFT code and VASP agreed within 0.05 eV on a centre and 1 point on a share nine times in ten, but another choice of orbitals often changes a share by 10 to 60% of itself, and typically moves a centre by 0.1 eV, or by 0.3 for an early metal's d and 0.7 for a metal's p."}, "notes": ["Our DFT code projects the states on free atoms' orbitals, made orthogonal by Löwdin's method, and our own script averages over energy, so counts and shares are approximate.", "A shell's centre is the mean energy of the middle 80% of its filled states, over all its element's atoms, and its marks are the means around their 10% and 90% points. Its count includes its share of the bonds, so a formally empty shell has one too.", "What a shell has below the lowest energy that is counted, as in the 2s bands of N, O and F, is left out, so its count can be short.", "Energies are from the valence-band top, and states are counted down to −12 eV, or −17 for K 3p and As 4s. A shell may have gaps between its marks, so its centre is a mean and needn't be a level. Weight in a distant band can pull a mark far out, and the centre too.", "The shares of the highest filled and the lowest empty state are means over any states that are degenerate with them. Those within 0.3 eV can differ, since a flatter band nearby can outweigh that state.", "The rest of the states lies in shells that aren't named, such as most elements' outer s, or in no orbital, as between the atoms. Most metals' empty p shells aren't projected on, so their neighbours' counts and shares take in part of that weight.", "The remaining notes are on the crystal's structure and ground state.", "The gap of a halide in r²SCAN is typically 25 to 35% too narrow, by our tests."], "structure": {"cell": {"a": 8.452, "b": 5.325, "c": 7.423, "beta": 100.46}, "sites": [["K", "2a", 0, 0, 0], ["As", "2c", 0, 0, 0.5], ["H", "4i", 0.2975, 0, 0.7681], ["F", "4i", 0.2103, 0, 0.5473], ["F", "4i", 0.315, 0, 0.8978], ["F", "8j", 0.0012, 0.2278, 0.333]], "relaxed_in": "r²SCAN", "starting_structure": "a calculated one from the Alexandria database"}, "values": {"filled_shells": {"K 3p": {"electrons_per_atom": 6.0, "centre_eV": -8.86, "lower_mark_eV": -8.9, "upper_mark_eV": -8.8}, "As 4s": {"electrons_per_atom": 0.6, "centre_eV": -8.24, "lower_mark_eV": -8.5, "upper_mark_eV": -8.2}, "As 4p": {"electrons_per_atom": 0.9, "centre_eV": -4.44, "lower_mark_eV": -5.1, "upper_mark_eV": -3.8}, "H 1s": {"electrons_per_atom": 0.3, "centre_eV": -4.84, "lower_mark_eV": -5.1, "upper_mark_eV": -4.2}, "F 2p": {"electrons_per_atom": 5.6, "centre_eV": -1.67, "lower_mark_eV": -4.6, "upper_mark_eV": -0.3}}, "shares_within_0.3_eV_of_the_valence_band_top_percent": {"F 2p": 100}, "shares_within_0.3_eV_of_the_conduction_band_bottom_percent": {"As 4s": 41, "F 2p": 34, "H 1s": 4, "the rest": 21}, "shares_of_the_highest_filled_state_percent": {"F 2p": 100}, "shares_of_the_lowest_empty_state_percent": {"As 4s": 36, "F 2p": 30, "H 1s": 4, "the rest": 30}}, "ground_state": {"method": "r²SCAN", "program": "our DFT code", "energy_above_hull_meV_per_atom": 31, "magnetic_order": "none"}, "notes_on_the_results": {"notes": ["The highest energy at which K 3p holds most of the states is −8.82 eV, and the next band begins 0.40 eV above that.", "The remaining notes are on the crystal's structure and ground state.", "The crystal's relaxation began in space group P-1 with 12 atoms in the primitive cell, and ended within 0.03 Å of the higher symmetry of space group C2/m."]}, "run_times": {"this_property": ["Our DFT code, r²SCAN single point with density of states (12 atoms, 144 k-points, 1,352-point k-mesh for the density of states): 51 s on 16 vCPUs (Intel Xeon)."]}}